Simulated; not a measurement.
{"formula": "Rh4Cu3Ge", "space_group": "I4/mmm", "property": "magnetic ground state among collinear orders", "method": {"name": "r²SCAN", "program": "dft", "known_error": "On metals with no moment on V to Ni or in an f shell in our tests, it told rightly whether a magnet has a net moment or is an antiferromagnet in 4 of 7, gave moments to 7 of 18 that have no magnetic order, and made weak magnets' moments several times too large. Its competing phases and elements may have used any of our builds. Put on one zero, their energies agreed within 0.13 meV per atom in nine of ten, but about one magnetic run in fifty ended in another state."}, "notes": ["The moments are spins alone, and a site's is that within a sphere whose radius is about 0.4 of its atom's shortest bond.", "A label such as Cu1 counts that element's sites, in the structure's order."], "caution": "Some of these results are doubtful; see the notes after them.", "structure": {"cell": {"a": 4.182, "c": 11.812}, "sites": [["Rh", "8g", 0, 0.5, 0.1224], ["Cu", "2a", 0, 0, 0], ["Cu", "4e", 0, 0, 0.2458], ["Ge", "2b", 0, 0, 0.5]], "relaxed_in": "r²SCAN", "starting_structure": "a calculated one from the Alexandria database"}, "values": {"magnetic_order": "ferromagnetic", "kind_of_order_is_decided_in_this_method": true, "net_moment_μB_per_formula_unit": 1.76, "magnetisation_T": 0.2, "site_moments_μB": {"Rh": 0.36, "Cu1": 0.16, "Cu2": 0.12}, "spin_polarisation_at_fermi_level_percent": -41, "list_of_orders": [{"order": "parallel spins", "energy_meV_per_magnetic_atom": 0}, {"order": "no moments", "energy_meV_per_magnetic_atom": 3.3}]}, "ground_state": {"method": "r²SCAN", "program": "dft", "energy_above_hull_meV_per_atom": 61}, "notes_on_the_results": {"notes": ["By their coarse meshes of k-points, the list's energies can be several meV off.", "The polarisation is averaged over about 0.1 eV, and is negative since it favours the minority spin.", "DFT often gives a metal weak moments that the real one lacks, so this one's may not be real.", "This is the lowest state found from 14 collinear starts. The list's distances and energies, per Rh, are from rougher runs with fewer k-points, on the structure relaxed from parallel spins. With the full k-points, and relaxed only where that promised a gain, the best other state lies 7.9 meV per Rh higher.", "The ground state leaves out spin–orbit coupling, which is strong on Rh, and can change or remove the moments, and with them the order and any gap."]}}